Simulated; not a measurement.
{"formula": "La3Cu2Au3", "space_group": "Cmcm", "property": "orbital make-up of the electronic states", "method": {"name": "r²SCAN, with Löwdin's projections of the states", "program": "our DFT code", "known_error": "In our tests on 61 crystals, our DFT code and VASP agreed within 0.05 eV on a centre and 1 point on a share nine times in ten, but another choice of orbitals often changes a share by 10 to 60% of itself, and typically moves a centre by 0.1 eV, or by 0.3 for an early metal's d and 0.7 for a metal's p."}, "notes": ["Our DFT code projects the states on free atoms' orbitals, made orthogonal by Löwdin's method, and our own script averages over energy, so counts and shares are approximate.", "A shell's centre is the mean energy of the middle 80% of its filled states, over all its element's atoms, and its marks are the means around their 10% and 90% points. Its count includes its share of the bonds, so a formally empty shell has one too.", "Energies are from the Fermi level, and states are counted down to −12 eV, or −17 for La 5d. A shell may have gaps between its marks, so its centre is a mean and needn't be a level. Weight in a distant band can pull a mark far out, and the centre too.", "Densities of states are of both spins, and are converged to about 5%, except beside narrow peaks and in dips. Those at the Fermi level are averaged over about 0.1 eV, so beside a steep edge they take in its tail.", "The rest of the states lies in shells that aren't named, such as most elements' outer s, or in no orbital, as between the atoms. Most metals' empty p shells aren't projected on, so their neighbours' counts and shares take in part of that weight.", "The d shell of La is wide enough to take in part of the neighbours' states, so its weight in the filled states and at the Fermi level can be too high.", "The f shell of La is empty in the free atom, so its count is mixed in from other states, and its weight in the filled states and at the Fermi level depends much on the projection.", "These states are calculated without spin–orbit coupling, which would split Au 5d."], "structure": {"cell": {"a": 4.442, "b": 10.84, "c": 15.738}, "sites": [["La", "4c", 0, 0.1296, 0.25], ["La", "8f", 0, 0.399, 0.096], ["Cu", "8f", 0, 0.3006, 0.6095], ["Au", "4c", 0, 0.8406, 0.25], ["Au", "8f", 0, 0.1115, 0.0492]], "relaxed_in": "r²SCAN", "starting_structure": "a calculated one from the Alexandria database"}, "values": {"filled_shells": {"La 5d": {"electrons_per_atom": 2.3, "centre_eV": -2.36, "lower_mark_eV": -5.6, "upper_mark_eV": -0.2}, "La 4f": {"electrons_per_atom": 0.2, "centre_eV": -2.23, "lower_mark_eV": -5.3, "upper_mark_eV": -0.1}, "Cu 3d": {"electrons_per_atom": 9.7, "centre_eV": -2.87, "lower_mark_eV": -4.1, "upper_mark_eV": -2.4}, "Au 5d": {"electrons_per_atom": 9.6, "centre_eV": -5.04, "lower_mark_eV": -5.8, "upper_mark_eV": -3.8}}, "states_at_the_fermi_level_per_eV_per_atom": 0.72, "mean_states_per_eV_per_atom_in_ranges_from_the_fermi_level": {"−1.5 to 0 eV": 0.47, "−0.3 to 0 eV": 0.75, "0 to 0.3 eV": 0.67, "0 to 1.5 eV": 0.96}, "shares_at_the_fermi_level_percent": {"La 5d": 59, "La 4f": 7, "Au 5d": 3, "Cu 3d": 3, "the rest": 28}, "states_at_the_fermi_level_per_eV_per_atom_of_its_element": {"La 5d": 1.14, "La 4f": 0.13, "Cu 3d": 0.074, "Au 5d": 0.062}}, "ground_state": {"method": "r²SCAN", "program": "our DFT code", "energy_above_hull_meV_per_atom": 31, "magnetic_order": "none"}, "notes_on_the_results": {"notes": ["Within 1.5 eV of the Fermi level the density of states, per eV and atom and averaged over about 0.1 eV, is highest (1.32) at +0.90 eV. Within 1.5 eV of the Fermi level it is lowest (0.26) at −1.20 eV."]}, "run_times": {"this_property": ["Our DFT code, r²SCAN single point with density of states (16 atoms, 243 k-points, 1,280-point k-mesh for the density of states): 61 s on 16 vCPUs (AMD EPYC)."]}}